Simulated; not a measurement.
{"formula": "Ti8C2N3", "space_group": "C2/m", "property": "optical response and colour of a metal", "method": {"name": "r²SCAN", "program": "dft", "known_error": "In our tests on 21 metals, its reflectance near 633 nm missed the measured one by 4 percentage points in the median, but by 19 to 28 in copper, TiN and AuAl₂, and in an earlier test by 38 in VN."}, "notes": ["The spectrum is that of independent particles, without local fields or spin–orbit coupling. The free electrons' damping isn't calculated, but taken as 0.1 eV. The transitions between bands are smeared by 0.1 eV, and their lifetimes, which would smooth peaks and dips, are left out.", "A reflectance is a flat surface's at normal incidence, and the colour is that of its mirror reflection in daylight. They and ε are means over polarisations. The film is free-standing and has that mean ε, and the sunlight is AM1.5G. The sphere is far smaller than the wavelength, and a value for a range is a mean over photon energy.", "The lowest plasmon is taken as the first energy at which ε₁ rises through zero with an ε₂ under 2, or under 5 if that zero is sharp. The strongest peak of energy loss can lie far higher. Over 8 eV ε₁ often grazes zero, so the plasmon can be many eV wide, and another zero could have counted. Its energy hasn't been tested against measurement."], "values": {"unscreened_plasma_energy_of_free_electrons_eV": 2.92, "least_unscreened_plasma_energy_over_polarisations_eV": 2.41, "polarisation_of_plasmon_and_onset": "in the direction in which the crystal conducts best", "lowest_plasmon_eV": 16.43, "interband_onset_eV": null, "reflectance_percent": {"450 nm": 46, "550 nm": 52, "633 nm": 53, "650 nm": 53}, "permittivity_at_633_nm": {"ε1": 1.8, "ε2": 21}, "interband_ε2": {"0.5 eV": 53, "0.75 eV": 39, "1 eV": 32, "1.25 eV": 27, "1.5 eV": 23, "2 eV": 21, "3 eV": 12, "5 eV": 8.2}, "colour_CIELAB": {"L*": 77, "a*": -1, "b*": 6, "C*": 6}, "sunlight_absorbed_by_an_opaque_piece_percent": 46, "daylight_through_a_10_nm_film_percent": 25, "width_of_hyperbolic_range_eV": 0.0, "absorption_of_a_small_sphere_in_water_um2_per_um3": {"400 to 700 nm": 16, "700 to 1350 nm": 5.4}, "mean_interband_ε2_from_800_to_2500_nm": 33}, "structure": {"cell": {"a": 10.48, "b": 6.043, "c": 5.175, "beta": 109.97}, "sites": [["Ti", "4i", 0.1184, 0, 0.7433], ["Ti", "4i", 0.3772, 0, 0.2716], ["Ti", "8j", 0.1244, 0.2408, 0.2608], ["C", "4i", 0.252, 0, 0.5119], ["N", "2a", 0, 0, 0], ["N", "4h", 0, 0.2501, 0.5]], "relaxed_in": "r²SCAN", "starting_structure": "a calculated one from the Alexandria database"}, "ground_state": {"method": "r²SCAN", "program": "dft", "energy_above_hull_meV_per_atom": 30, "magnetic_order": "none"}, "notes_on_the_results": {"notes": ["The free electrons' plasma energy is 2.92 eV (3.4 along a, 2.9 along b and 2.4 perpendicular to the ab plane). The plasmon is given for light polarised in the direction in which the crystal conducts best. That polarisation's ε₁ first rises through zero at 0.99 eV, but with an ε₂ of 29 that is too damped to count as a plasmon. The lowest zero that is sharp, or has little loss, is the plasmon at 16.43 eV.", "Up to 8 eV, the mean ε₂ of the transitions between bands has a local peak of 8.9 at 6.4 eV. For light polarised in the direction in which the crystal conducts best, the ε₂ of the transitions between bands is already over 1 at 0.3 eV, the lowest energy that is looked at, so no onset is given. A clear window, in which it stays under 1 just above the plasmon, is looked for only where the plasmon lies under 5 eV.", "At 633 nm, depending on the polarisation, the reflectance runs from 50 to 55%, a contrast of 5 points.", "The absorption of a small sphere of it in water has no strong, clear peak between 0.5 and 5 eV, but rises to 56 μm² per μm³ by 5 eV. The sphere's plasmon needs ε₁ near −3.5 and a small ε₂.", "From 1.97 eV to 2.99 eV, ε₁ is negative for one polarisation and positive for another, and that is the widest of several such stretches. But to count as hyperbolic it has to be larger in size than ε₂ in both, and no such range is 0.05 eV wide. Within that stretch it comes nearest at 2.12 eV, where ε is −2.1 + 18i along b and 2.4 + 21i at 31° from c."]}, "run_times": {"this_property": ["r²SCAN single point with independent-particle optics (13 atoms, 392 k-points, 90 empty bands): 14 min on 16 vCPUs (AMD EPYC)."]}}